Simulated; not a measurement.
{"formula": "Mg3Rh2Pd", "space_group": "Cmmm", "property": "relaxed structure and formation energy", "method": {"name": "r²SCAN", "program": "dft", "known_error": "On alloys and other crystals with few anions or none in our tests, it missed measured formation enthalpies by 0.05 eV per atom and volumes by 1.5% on average. Its competing phases and elements may have used any of our builds. Put on one zero, their energies agreed within 0.13 meV per atom in nine of ten, but about one magnetic run in fifty ended in another state."}, "notes": ["A learned potential took the relaxation's first steps, and DFT finished it. No distortion of lower symmetry was looked for, except any that an order of spins or orbitals brings, so the crystal may be unstable against one.", "The hull is built from a list of measured and predicted phases of these elements, in the same method. Most of those were relaxed by a learned potential and then loosely by DFT, which in a few left the potential's cell as it was.", "In our tests the cohesive energies of 22 transition metals missed by 0.4 eV per atom on average, and a compound carries its elements' errors in proportion.", "The states at the Fermi level are averaged over about 0.1 eV.", "A label such as Mg1 counts that element's sites, in the structure's order.", "The formation energy is relative to hcp Mg, fcc Rh and fcc Pd (ferromagnetic in r²SCAN, unlike the real metal; the moments lower that metal by about 10 meV per Pd atom).", "Our list of phases has no other structure of this formula, so none was compared."], "structure": {"cell": {"a": 4.371, "b": 13.115, "c": 3.138}, "sites": [["Mg", "2a", 0, 0, 0], ["Mg", "4i", 0, 0.3303, 0], ["Rh", "4j", 0, 0.165, 0.5], ["Pd", "2c", 0.5, 0, 0.5]], "relaxed_in": "r²SCAN", "before_relaxation": {"source": "a calculated one from the Alexandria database", "space_group": "Cmmm", "cell": {"a": 4.406, "b": 13.221, "c": 3.175}, "sites": [["Mg", "2a", 0, 0, 0], ["Mg", "4i", 0, 0.3303, 0], ["Rh", "4j", 0, 0.1648, 0.5], ["Pd", "2c", 0.5, 0, 0.5]]}}, "values": {"formation_energy_eV_per_atom": -0.58, "energy_above_hull_meV_per_atom": 0, "cohesive_energy_eV_per_atom": 3.93, "band_gap_eV": 0.0, "states_at_fermi_level_per_eV_per_atom": 0.38, "unenhanced_sommerfeld_coefficient_mJ_per_K2_per_mol_of_atoms": 0.89, "density_g_per_cm3": 7.11, "volume_Å3_per_atom": 14.99, "magnetic_order": "none", "dimensions_of_bonding": 3, "is_polar": false, "nearest_neighbours_Å": {"Mg–Rh": 2.67, "Mg–Pd": 2.69}, "neighbours": {"Mg1": "4 Rh at 2.67 Å, 4 Pd at 2.69 Å and 6 Mg (4 at 3.12 and 2 at 3.14 Å)", "Mg2": "6 Rh (2 at 2.68 and 4 at 2.69 Å), 2 Pd at 2.72 Å and 6 Mg (2 at 3.04, 2 at 3.12 and 2 at 3.14 Å)", "Rh": "8 Mg (2 at 2.67, 2 at 2.68 and 4 at 2.69 Å), 2 Pd at 3.08 Å and 4 Rh (2 at 3.12 and 2 at 3.14 Å)", "Pd": "8 Mg (4 at 2.69 and 4 at 2.72 Å), 4 Rh at 3.08 Å and 2 Pd at 3.14 Å"}, "lowest_mixture_of_other_formulas": [{"formula": "Mg6Rh5Pd", "space_group": "Cmmm", "share_of_atoms": 0.5, "formation_energy_eV_per_atom": -0.521, "structure_is_from": "Alexandria"}, {"formula": "Mg2RhPd", "space_group": "Fm-3m", "share_of_atoms": 0.5, "formation_energy_eV_per_atom": -0.633, "structure_is_from": "the Materials Project"}], "energy_above_that_mixture_meV_per_atom": -3}, "notes_on_the_results": {"notes": ["The relaxed crystal is itself among the listed phases, one from Alexandria.", "No lower state came from starting with parallel spins."]}, "run_times": {"relaxation_and_ground_state": ["The learned potential PET-MAD, first guess at the structure, which DFT may not use (6 atoms): 14 s on 4 vCPUs (Intel Xeon).", "r²SCAN single point, 5 runs (6 atoms): from 6 s (336 k-points, light settings) to 17 s (972 k-points) on 4 vCPUs (AMD EPYC), summing to 57 s.", "r²SCAN relaxation (6 atoms, 384 k-points, 4 steps): 13 s on 4 vCPUs (AMD EPYC).", "r²SCAN relaxation (6 atoms, 972 k-points, 4 steps): 14 s on 16 vCPUs (AMD EPYC).", "r²SCAN single point with band energies (6 atoms, 486 k-points, bands at 375 k-points): 8 s on 16 vCPUs (AMD EPYC).", "Together these used 11 vCPU-minutes."]}}